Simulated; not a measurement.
{"formula": "Zr3Ta2C5", "space_group": "R-3m", "property": "vacancy", "of": {"defect": "C vacancy", "site": ["C", "6c", 0, 0, 0.2984], "charge": 0}, "method": {"name": "r²SCAN supercell, relaxed in a fixed cell", "program": "dft", "known_error": "In 25 pure metals the vacancy's energy was 0.3 eV from the measured one on average and up to 1.1 eV off; no alloy or metallic compound was checked, and of magnetic compounds only two oxides, whose O vacancies were 0.3 and 0.9 eV too high."}, "notes": ["It is in a supercell of 90 atoms that repeats every 9.7 Å.", "In the compound the chemical potential of C is at most its element's, and wherever it is lower, the vacancy costs less by as much.", "An element's sites are numbered in the order in which the structure lists them.", "The values leave out spin–orbit coupling."], "values": {"formation_energy_with_its_atom_put_in_its_element_eV": 0.91, "the_same_with_no_atom_moved_eV": 1.62, "element_as": "graphite (space group P6_3/mmc)", "change_of_net_moment_muB": 0.0}, "structure": {"cell": {"a": 3.25, "c": 39.999}, "sites": [["Zr", "3a", 0, 0, 0], ["Zr", "6c", 0, 0, 0.2008], ["Ta", "6c", 0, 0, 0.3995], ["C", "3b", 0, 0, 0.5], ["C", "6c", 0, 0, 0.0972], ["C", "6c", 0, 0, 0.2984]], "relaxed_in": "r²SCAN", "starting_structure": "a calculated one, made by putting other elements into a structure from the Materials Project or the Crystallography Open Database and relaxing it with the learned potential PET-OMat"}, "ground_state": {"method": "r²SCAN", "program": "dft", "energy_above_hull_meV_per_atom": 6, "magnetic_order": "none"}, "notes_on_the_results": {"notes": ["Of the sites that DFT relaxed, the cheapest is C3.", "Relaxing moves the nearest atoms: 3 Ta by 0.14 Å outwards; 3 Zr by 0.08 Å outwards.", "A learned potential (PET-OMat) gave DFT its first guesses, and found no other low minimum by pushing the atoms around this vacancy. Also relaxed: C2, 0.08 eV higher (its largest move is Ta's 0.14 Å); C1, 0.22 eV higher (its largest move is Zr's 0.09 Å). Part of that comparison is only on the relaxation's coarser k-points."]}, "run_times": {"this_property": ["The learned potential PET-OMat, relaxations of a supercell with a vacancy (89 atoms, 3 defect positions): 34 s on 16 vCPUs (AMD EPYC).", "r²SCAN relaxation in a fixed cell, 4 runs (18 k-points): from 36 s (89 atoms, 4 steps) to 66 s (89 atoms, 5 steps) on 16 vCPUs (AMD EPYC), summing to 3.7 min.", "r²SCAN single point, 11 runs (89 atoms): from 30 s (18 k-points) to 3.5 min (144 k-points) on 16 vCPUs (AMD EPYC), summing to 16 min.", "r²SCAN single point, 2 runs (10 atoms): 9 s (162 k-points) and 32 s (1,296 k-points) on 4 vCPUs (AMD EPYC).", "Together these used 5.4 vCPU-hours.", "Its runs, timed or not, include those on the perfect crystal, but not any shared ones behind its element's energy."]}}